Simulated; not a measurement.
{"formula": "Sc3PtN", "space_group": "Cmcm", "property": "relaxed structure and formation energy", "method": {"name": "r²SCAN", "program": "dft", "known_error": "On compounds other than oxides and halides in our tests, it missed measured formation enthalpies by 0.06 eV per atom and volumes by 1.6% on average. Its competing phases and elements may have used any of our builds. Put on one zero, their energies agreed within 0.13 meV per atom in nine of ten, but about one magnetic run in fifty ended in another state."}, "notes": ["A learned potential took the relaxation's first steps, and DFT finished it. No distortion of lower symmetry was looked for, except any that an order of spins or orbitals brings, so the crystal may be unstable against one.", "In our tests the cohesive energies of 22 transition metals missed by 0.4 eV per atom on average, and a compound carries its elements' errors in proportion.", "The states at the Fermi level are averaged over about 0.1 eV.", "A label such as Sc1 counts that element's sites, in the structure's order.", "The formation energy is relative to hcp Sc (ferromagnetic in r²SCAN, unlike the real metal; the moments lower that metal by about 40 meV per Sc atom), fcc Pt and N₂ molecules.", "Our list of phases has no other structure of this formula, so none was compared."], "structure": {"cell": {"a": 3.324, "b": 11.658, "c": 8.529}, "sites": [["Sc", "4c", 0, 0.0525, 0.25], ["Sc", "8f", 0, 0.373, 0.0558], ["Pt", "4c", 0, 0.7441, 0.25], ["N", "4a", 0, 0, 0]], "relaxed_in": "r²SCAN", "before_relaxation": {"source": "a calculated one from the Alexandria database", "space_group": "Cmcm", "cell": {"a": 3.343, "b": 11.695, "c": 8.563}, "sites": [["Sc", "4c", 0, 0.0517, 0.25], ["Sc", "8f", 0, 0.3735, 0.0546], ["Pt", "4c", 0, 0.745, 0.25], ["N", "4a", 0, 0, 0]]}}, "values": {"formation_energy_eV_per_atom": -1.402, "energy_above_hull_meV_per_atom": 99, "cohesive_energy_eV_per_atom": 5.91, "band_gap_eV": 0.0, "states_at_fermi_level_per_eV_per_atom": 0.59, "unenhanced_sommerfeld_coefficient_mJ_per_K2_per_mol_of_atoms": 1.4, "density_g_per_cm3": 6.91, "volume_Å3_per_atom": 16.53, "magnetic_order": "antiferromagnetic", "kind_of_order_is_decided_in_this_method": false, "net_moment_μB_per_formula_unit": 0.0, "dimensions_of_bonding": 3, "is_polar": false, "nearest_neighbours_Å": {"Sc–N": 2.22, "Sc–Pt": 2.78}, "neighbours": {"Sc1": "2 N at 2.22 Å (148° apart), 2 Pt at 2.78 Å and 10 Sc (4 at 3.14, 4 at 3.21 and 2 at 3.32 Å)", "Sc2": "2 N at 2.28 Å (94° apart), 3 Pt (2 at 2.79 and 1 at 2.94 Å) and 10 Sc at 3.11 to 3.45 Å", "Pt": "8 Sc (2 at 2.78, 4 at 2.79 and 2 at 2.94 Å)", "N": "6 Sc (2 at 2.22 and 4 at 2.28 Å) [NSc₆ octahedron, angles 86 to 94°]"}, "shortest_distances_of_other_pairs_Å": {"Pt–Pt": 3.32}, "lowest_mixture_of_other_formulas": [{"formula": "Sc2Pt", "space_group": "Pnma", "share_of_atoms": 0.6, "formation_energy_eV_per_atom": -1.047, "structure_is_from": "the Materials Project"}, {"formula": "ScN", "space_group": "Fm-3m", "share_of_atoms": 0.4, "formation_energy_eV_per_atom": -2.18, "structure_is_from": "the Materials Project"}], "energy_above_that_mixture_meV_per_atom": 99}, "notes_on_the_results": {"notes": ["The hull is built from a list of measured and predicted phases of these elements, in the same method. Most of those were relaxed by a learned potential and then loosely by DFT, which in a few left the potential's cell as it was. Unlike the crystal, the competing phases and elements weren't searched for opposed orders of spins that no one atom holds, which could lower some of them.", "The magnetic order is undecided, since the lowest states are too close to rank with confidence. Each spin is spread over several atoms or lies between them. The spin density's absolute value adds up to 0.65 μB per formula unit, and the moments within atomic spheres, without their signs, to 0.17. The state that counts as parallel spins has a net moment of 0.55 μB per formula unit, though part of that state's own spin density is opposed, so that its absolute value adds up to 0.73. DFT often gives a metal weak moments that the real one lacks, so this one's may not be real.", "Its bands and formation energy have no values with spin–orbit coupling, since the run with it ended with other moments than the run without, which may or may not be the coupling's doing. Those runs have no gap, with the coupling or without it."]}, "run_times": {"relaxation_and_ground_state": ["The learned potential PET-MAD, first guess at the structure, which DFT may not use (10 atoms): 17 s on 4 vCPUs (AMD EPYC).", "r²SCAN single point, 9 runs (10 atoms): from 7 s (180 k-points, light settings) to 34 s (180 k-points, spin-polarised, light settings) on 4 vCPUs, summing to 3.2 min.", "r²SCAN single point, 6 runs (spin-polarised): from 14 s (20 atoms, 96 k-points, light settings) to 42 s (10 atoms, 600 k-points) on 16 vCPUs, summing to 3.0 min.", "r²SCAN relaxation, 5 runs (10 atoms): from 16 s (288 k-points, 5 steps) to 60 s (600 k-points, spin-polarised, 4 steps) on 16 vCPUs, summing to 2.9 min.", "r²SCAN single point, 17 runs (spin-polarised): from 31 s (10 atoms, 96 k-points, light settings) to 8.1 min (10 atoms, 1,280 k-points) on 4 vCPUs (Intel Xeon), summing to 44 min.", "r²SCAN single point (20 atoms, 300 k-points, spin-polarised): 46 min on 4 vCPUs (Intel Xeon).", "r²SCAN relaxation, 2 runs (10 atoms, spin-polarised): 6.1 min (288 k-points, 6 steps) and 8.8 min (600 k-points, 4 steps) on 4 vCPUs (Intel Xeon).", "r²SCAN single point with band energies (10 atoms, 600 k-points, bands at 238 k-points, spin-polarised): 5.0 min on 4 vCPUs (Intel Xeon).", "r²SCAN single point with density of states (10 atoms, 108 k-points, 864-point k-mesh for the density of states, spin-polarised): 3.3 min on 4 vCPUs (Intel Xeon).", "r²SCAN+SOC single point with density of states (10 atoms, 108 k-points, 864-point k-mesh for the density of states): 19 min on 4 vCPUs (Intel Xeon).", "Together these used 11 vCPU-hours."]}}